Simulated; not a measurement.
{"formula": "MgCr2S4", "space_group": "Fd-3m", "property": "magnetic ordering temperature, exchange couplings and magnons", "method": {"name": "r²SCAN fit to collinear orders' energies, with a classical Monte Carlo", "program": "The DFT code and UppASD 6.0.2", "known_error": "On insulators in our tests, it came within a quarter of the measured ordering temperature for 8 of 17, and was mostly too high."}, "notes": ["The couplings are from the energies of collinear orders, with the relaxed crystal held. 10 runs were made, in cells of up to 28 atoms. The k-meshes have 25 to 64 points.", "The magnons are from linear spin-wave theory without anisotropy.", "The Curie–Weiss temperature is much rougher than an ordering temperature, and can have the wrong sign where couplings compete.", "A coupling's neighbours are the number of such pairs that an atom of its first site has, on average.", "With the same couplings, quantum spins S would have mean-field and Curie–Weiss temperatures (S + 1)/S times as large as these classical ones.", "For Cr, Mn, Fe and Ni, r²SCAN's couplings are about 1.2 to 2.2 times too strong (judging by Alaei et al., arXiv:2504.15764). Classical spins order too low, which partly hides that in the temperature.", "The remaining notes are on the crystal's structure and ground state.", "r²SCAN can choose the wrong magnetic order, or give one to a crystal that really has none."], "caution": "The crystal's structure or ground state is in some doubt; see the notes after the results.", "values": {"curie_temperature_K": 100, "mean_field_temperature_K": 192, "curie_weiss_temperature_K": 192, "model_keeps_the_order": true, "magnon_bandwidth_meV": 53, "spin_wave_stiffness_meV_Å2": 30, "exchange_stiffness_pJ_per_m": 0.55, "mean_spins_with_what_they_induce_μB": {"Cr": 3.0}, "chief_couplings": [{"pair": "Cr–Cr", "distance_Å": 3.6, "neighbours": 6, "J_meV": 9.8}, {"pair": "Cr–Cr", "distance_Å": 6.23, "neighbours": 12, "J_meV": 0.13}, {"pair": "Cr–Cr", "distance_Å": 7.2, "neighbours": 6, "J_meV": -1.4}, {"pair": "Cr–Cr", "distance_Å": 7.2, "neighbours": 6, "J_meV": -0.3}]}, "structure": {"origin_choice": 2, "cell": {"a": 10.179}, "sites": [["Mg", "8a", 0.125, 0.125, 0.125], ["Cr", "16d", 0.5, 0.5, 0.5], ["S", "32e", 0.2626, 0.2626, 0.2626]], "relaxed_in": "r²SCAN", "starting_structure": "a calculated one from the Materials Project"}, "ground_state": {"method": "r²SCAN", "program": "dft", "energy_above_hull_meV_per_atom": 0, "magnetic_order": "ferromagnetic"}, "notes_on_the_results": {"notes": ["They are fitted to E = −Σ J e·e over pairs of unit vectors, so a positive J favours parallel spins. There are 4 couplings, out to 7.2 Å, which take in those of longer bonds. The fit misses the energies by 0.27 meV per spin, where those energies span 40 meV per spin.", "All of one atom's couplings add up to: Cr +49.6 meV.", "In the model this order is stable against every small turn, so no spiral, canting or other order lies lower.", "The remaining notes are on the crystal's structure and ground state.", "Without a U, the gap in r²SCAN of a compound with moments on an open d shell can be several times too narrow."]}, "run_times": {"this_property": ["r²SCAN single point, 8 runs (spin-polarised): from 9 s (14 atoms, 4×4×4 k-mesh) to 35 s (28 atoms, 36 k-points) on 4 vCPUs (AMD EPYC), summing to 3.0 min.", "r²SCAN single point, 2 runs (28 atoms, 25 k-points, spin-polarised): 12 s each on 16 vCPUs (AMD EPYC).", "UppASD, classical Heisenberg Monte Carlo temperature scan with the model's ground state and spin waves (4 spins and 60 couplings per cell, supercells of some thousands of spins): 16 s on 16 vCPUs (Intel Xeon).", "Together these used 23 vCPU-minutes."]}}